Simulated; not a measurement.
{"formula": "Y2TaPt4Ga3", "space_group": "P-4m2", "property": "relaxed structure and formation energy", "method": {"name": "r²SCAN", "program": "dft", "known_error": "On alloys and other crystals with few anions or none in our tests, it missed measured formation enthalpies by 0.05 eV per atom and volumes by 1.5% on average. Its competing phases and elements may have used any of our builds. Put on one zero, their energies agreed within 0.13 meV per atom in nine of ten, but about one magnetic run in fifty ended in another state."}, "notes": ["A learned potential took the relaxation's first steps, and DFT finished it. No distortion of lower symmetry was looked for, except any that an order of spins or orbitals brings, so the crystal may be unstable against one.", "The values with spin–orbit coupling rest on a further run, with no atom moved and the spins started along c. All the others leave it out.", "The hull is built from a list of measured and predicted phases of these elements, in the same method. Most of those were relaxed by a learned potential and then loosely by DFT, which in a few left the potential's cell as it was.", "In our tests the cohesive energies of 22 transition metals missed by 0.4 eV per atom on average, and a compound carries its elements' errors in proportion.", "The states at the Fermi level are averaged over about 0.1 eV.", "A label such as Pt1 counts that element's sites, in the structure's order.", "Our list of phases has no other structure of this formula, so none was compared."], "caution": "Some of these results are doubtful; see the notes after them.", "values": {"formation_energy_eV_per_atom": -0.959, "energy_above_hull_meV_per_atom": 81, "cohesive_energy_eV_per_atom": 5.7, "band_gap_eV": 0.0, "states_at_fermi_level_per_eV_per_atom": 0.68, "unenhanced_sommerfeld_coefficient_mJ_per_K2_per_mol_of_atoms": 1.6, "density_g_per_cm3": 12.01, "volume_Å3_per_atom": 18.64, "magnetic_order": "ferromagnetic", "kind_of_order_is_decided_in_this_method": false, "net_moment_μB_per_formula_unit": 0.62, "formation_energy_with_spin_orbit_eV_per_atom": -0.952, "band_gap_with_spin_orbit_eV": 0.0, "dimensions_of_bonding": 3, "is_polar": false, "nearest_neighbours_Å": {"Pt–Ga": 2.46, "Ta–Pt": 2.59, "Y–Ga": 3.14}, "neighbours": {"Y": "6 Ga (4 at 3.14 and 2 at 3.52 Å), 8 Pt (4 at 3.18 and 4 at 3.36 Å) and 2 Ta at 3.52 Å", "Ta": "4 Pt at 2.59 Å, 4 Ga at 2.91 Å and 4 Y at 3.52 Å [distorted cuboctahedron]", "Pt1 and Pt2": "4 Ga at 2.53 Å, 4 Pt at 2.91 Å and 4 Y at 3.36 Å [distorted cuboctahedron]", "Pt3": "3 Ga (1 at 2.46 and 2 at 2.59 Å), 2 Ta at 2.59 Å and 4 Y at 3.18 Å", "Ga1": "4 Pt at 2.59 Å, 4 Ta at 2.91 Å and 4 Y at 3.52 Å [distorted cuboctahedron]", "Ga2": "5 Pt (1 at 2.46 and 4 at 2.53 Å) and 4 Y at 3.14 Å"}, "lowest_mixture_of_other_formulas": [{"formula": "Y4Pt7Ga6", "space_group": "Im-3m", "share_of_atoms": 0.567, "formation_energy_eV_per_atom": -1.127, "structure_is_from": "our own calculations"}, {"formula": "YPtGa", "space_group": "Pnma", "share_of_atoms": 0.2, "formation_energy_eV_per_atom": -1.203, "structure_is_from": "the Materials Project"}, {"formula": "TaPt", "space_group": "P4/mmm", "share_of_atoms": 0.133, "formation_energy_eV_per_atom": -0.69, "structure_is_by_analogy": true}, {"formula": "TaPtGa", "space_group": "F-43m", "share_of_atoms": 0.1, "formation_energy_eV_per_atom": -0.692, "structure_is_from": "OQMD"}], "energy_above_that_mixture_meV_per_atom": 81}, "structure": {"cell": {"a": 4.11, "c": 11.037}, "sites": [["Y", "2g", 0, 0.5, 0.2593], ["Ta", "1a", 0, 0, 0], ["Pt", "1c", 0.5, 0.5, 0.5], ["Pt", "1d", 0, 0, 0.5], ["Pt", "2g", 0, 0.5, 0.8569], ["Ga", "1b", 0.5, 0.5, 0], ["Ga", "2g", 0, 0.5, 0.634]], "relaxed_in": "r²SCAN", "before_relaxation": {"source": "a calculated one from the Alexandria database", "space_group": "P-4m2", "cell": {"a": 4.121, "c": 11.2}, "sites": [["Y", "2g", 0, 0.5, 0.2615], ["Ta", "1a", 0, 0, 0], ["Pt", "1c", 0.5, 0.5, 0.5], ["Pt", "1d", 0, 0, 0.5], ["Pt", "2g", 0, 0.5, 0.8563], ["Ga", "1b", 0.5, 0.5, 0], ["Ga", "2g", 0, 0.5, 0.6346]]}}, "notes_on_the_results": {"notes": ["The formation energy is relative to hcp Y (ferromagnetic in r²SCAN, unlike the real metal; the moments lower that metal by about 40 meV per Y atom), bcc Ta, fcc Pt and α-Ga.", "The magnetic order is undecided, since a rougher run with opposed spins, which are slight within the atomic spheres, ended near or below parallel spins and wasn't followed up. DFT often gives a metal weak moments that the real one lacks, so this one's may not be real.", "Its states at the Fermi level have no value with spin–orbit coupling, since the ground state and the further runs with it and without it don't all have the same net moment, which may or may not be the coupling's doing.", "The moments vanish in a run with spin–orbit coupling, so the magnetic order that is given may exist only without it."]}, "run_times": {"relaxation_and_ground_state": ["The learned potential PET-MAD, first guess at the structure, which DFT may not use (10 atoms): 12 s on 4 vCPUs (AMD EPYC).", "r²SCAN single point, 8 runs (10 atoms): from 17 s (196 k-points, light settings) to 44 s (432 k-points, spin-polarised) on 4 vCPUs, summing to 3.5 min.", "r²SCAN single point, 5 runs (20 atoms, spin-polarised, light settings): from 14 s (98 k-points) to 64 s (128 k-points) on 16 vCPUs (AMD EPYC), summing to 3.2 min.", "r²SCAN relaxation, 2 runs (10 atoms): 13 s (432 k-points, 5 steps) and 36 s (196 k-points, spin-polarised, 6 steps) on 16 vCPUs.", "r²SCAN single point with band energies (10 atoms, 432 k-points, bands at 115 k-points, spin-polarised): 26 s on 16 vCPUs (AMD EPYC).", "r²SCAN single point with density of states (10 atoms, 147 k-points, 1,176-point k-mesh for the density of states, spin-polarised): 36 s on 16 vCPUs (Intel Xeon).", "r²SCAN+SOC single point with density of states (10 atoms, 147 k-points, 1,176-point k-mesh for the density of states): 73 s on 16 vCPUs (Intel Xeon).", "Together these used 1.9 vCPU-hours."]}}